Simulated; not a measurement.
{"formula": "NaInSe2", "space_group": "R-3m", "property": "relaxed structure and ground state", "method": {"name": "rVV10", "program": "VASP 6.6.1", "in_general": "The crystal is relaxed with density functional theory in VASP, a plane-wave PAW code, using rVV10, a nonlocal van der Waals functional, with spin. DFT starts from a learned potential's guess (PET-MAD or PET-OMat) where that lies near the starting structure, and from the starting structure too where the guess goes far. A few collinear magnetic orders are tried wherever a moment survives, and the relaxation keeps the starting symmetry unless such an order lowers it. All this is at 0 K, for perfectly ordered crystals, without zero-point energy, spin–orbit coupling or a Hubbard U. VASP gives the energies, forces and stresses, and our own optimiser moves the atoms and the cell, with the stress corrected for the finite cutoff."}, "structure": {"cell": {"a": 4.067, "c": 20.975}, "sites": [["Na", "3a", 0, 0, 0], ["In", "3b", 0, 0, 0.5], ["Se", "6c", 0, 0, 0.2421]], "relaxed_in": "rVV10", "starting_structure": "a measured one from the Crystallography Open Database", "before_relaxation": {"space_group": "R-3m", "cell": {"a": 3.972, "c": 20.89}, "sites": [["Na", "3a", 0, 0, 0], ["In", "3b", 0, 0, 0.5], ["Se", "6c", 0, 0, 0.24]]}}, "values": {"volume_Å3_per_atom": 25.04, "density_g_per_cm3": 4.9, "formation_energy_eV_per_atom": -0.795, "band_gap_eV": 0.73, "least_direct_gap_eV": 0.88, "magnetic_order": "none"}, "measured": ["Measured at an unlisted temperature: a = 3.972 Å and c = 20.890 Å (Hoppe et al., Zeitschrift für anorganische und allgemeine Chemie 309, 49, 1961; COD 1537426). The relaxed volume is 5.3% larger. In the measured cell, the relaxed fractional coordinates put every atom within 0.05 Å of its measured place."], "notes_on_the_results": {"notes": ["Relaxed NaInSe₂: space group R-3m, 4 atoms in the primitive cell, 25.04 Å³ per atom, 4.90 g/cm³", "Neighbours: Na has 6 Se at 3.03 Å [NaSe₆ octahedron, angles 84 to 96°]. In has 6 Se at 2.83 Å [InSe₆ octahedron]. Se has 3 In at 2.83 Å and 3 Na at 3.03 Å.", "Formation energy: −0.795 eV per atom, from bcc Na (space group Im-3m), fcc In (space group Fm-3m, not its usual form) and trigonal Se (space group P3_121).", "Magnetism: no moments survive from a start with parallel spins.", "Band gap (rVV10): 0.73 eV, indirect, from a point near k = (0, 0.13, 1.11) to Γ. The least direct gap is 0.88 eV, at Γ. Here k is in the reciprocal axes of the conventional cell."]}, "run_times": {"this_calculation": ["VASP, rVV10 single point, 2 runs (4 atoms): 13 s (49 k-points, spin-polarised, light settings) and 23 s (242 k-points) on 16 vCPUs (AMD EPYC).", "The learned potential PET-OMat, finite-difference Hessian to precondition DFT's relaxation (4 atoms): 7 s on 4 vCPUs (AMD EPYC).", "VASP, rVV10 relaxation (4 atoms, 108 k-points, 3 steps): 32 s on 16 vCPUs (AMD EPYC).", "VASP, rVV10 single point with band energies (4 atoms, 242 k-points, bands at 166 k-points): 33 s on 16 vCPUs (AMD EPYC).", "Together these used 27 vCPU-minutes."]}}